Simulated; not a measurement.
{"formula": "KMnPaSe4", "space_group": "P2_1/m", "property": "Bader charges", "method": {"name": "r²SCAN+rVV10, with Bader's analysis of the density", "program": "our DFT code", "known_error": "In our tests on over 100 crystals, our DFT code's and VASP's mean charges of an element differed by 0.01 e in the median, and by about 0.3 e at most, in perchlorates, where our DFT code's match a calculation with all the electrons."}, "notes": ["A Bader charge is not an oxidation state: in a salt it's usually smaller, and in an alloy it also counts how the atoms share the space.", "Our own script averages the atoms' charges, and gives any maximum of the density on a bond between two like atoms of a non-metal or metalloid to those atoms.", "The values leave out spin–orbit coupling.", "The remaining notes are on the crystal's structure and ground state.", "Few compounds of Pa have been made, so a missing competing phase is likelier than usual.", "Without a U, the gap in r²SCAN+rVV10 of a compound with moments on an open d shell can be several times too narrow.", "With spin–orbit coupling a gap in r²SCAN+rVV10 is usually too narrow, so it needn't be nearer the real one than the gap without.", "r²SCAN+rVV10 can choose the wrong magnetic order, or give one to a crystal that really has none."], "structure": {"cell": {"a": 6.74, "b": 6.767, "c": 8.983, "beta": 109.61}, "sites": [["K", "2e", 0.2611, 0.25, 0.4493], ["Mn", "2e", 0.7294, 0.25, 0.8247], ["Pa", "2e", 0.2689, 0.25, 0.9442], ["Se", "2e", 0.9431, 0.25, 0.6559], ["Se", "2e", 0.9689, 0.25, 0.0951], ["Se", "4f", 0.4683, 0.5147, 0.7922]], "relaxed_in": "r²SCAN+rVV10", "starting_structure": "a calculated one from the Alexandria database"}, "values": {"mean_charges_e": {"K": 0.84, "Mn": 1.04, "Pa": 2.15, "Se": -1.01}, "mean_basin_volumes_Å3": {"K": 22.2, "Mn": 13.4, "Pa": 20.5, "Se": 34.2}}, "ground_state": {"method": "r²SCAN+rVV10", "program": "our DFT code", "energy_above_hull_meV_per_atom": 60, "magnetic_order": "antiferromagnetic"}, "run_times": {"this_property": ["Our DFT code, r²SCAN+rVV10 single point with Bader charges (14 atoms, 96 k-points, spin-polarised): 2.0 min on 16 vCPUs (Intel Xeon)."]}}